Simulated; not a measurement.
{"formula": "Ba2PtIn", "space_group": "Cm", "property": "Bader charges", "method": {"name": "r²SCAN+rVV10, with Bader's analysis of the density", "program": "our DFT code", "known_error": "In our tests on over 100 crystals, our DFT code's and VASP's mean charges of an element differed by 0.01 e in the median, and by about 0.3 e at most, in perchlorates, where our DFT code's match a calculation with all the electrons."}, "notes": ["Sites are numbered by element in the order of the structure's list, and are given only where an element's atoms differ by 0.05 e or more.", "A Bader charge is not an oxidation state: in a salt it's usually smaller, and in an alloy it also counts how the atoms share the space.", "Our own script averages the atoms' charges, and gives any maximum of the density on a bond between two like atoms of a non-metal or metalloid to those atoms.", "Electrons between the atoms, as in an electride, count as an atom's unless the density has a maximum there.", "The values leave out spin–orbit coupling."], "values": {"mean_charges_e": {"Ba": 0.91, "Pt": -1.54, "In": -0.27}, "charges_of_unlike_sites_e": {"Ba1": 0.88, "Ba2": 0.93}, "mean_basin_volumes_Å3": {"Ba": 46.5, "Pt": 34.9, "In": 34.9}}, "structure": {"cell": {"a": 8.738, "b": 4.422, "c": 8.794, "beta": 106.59}, "sites": [["Ba", "2a", 0, 0, 0], ["Ba", "2a", 0.1471, 0, 0.507], ["Pt", "2a", 0.447, 0, 0.2532], ["In", "2a", 0.7617, 0, 0.2534]], "relaxed_in": "r²SCAN+rVV10", "starting_structure": "a calculated one from the Alexandria database"}, "ground_state": {"method": "r²SCAN+rVV10", "program": "our DFT code", "energy_above_hull_meV_per_atom": 106, "magnetic_order": "none"}, "run_times": {"this_property": ["Our DFT code, r²SCAN+rVV10 single point with Bader charges (4 atoms, 1,512 k-points): 20 s on 16 vCPUs (AMD EPYC)."]}}